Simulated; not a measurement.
{"formula": "Zr6FeSb2", "space_group": "P-62m", "property": "Bader charges", "method": {"name": "r²SCAN, with Bader's analysis of the density", "program": "our DFT code", "known_error": "In our tests on over 100 crystals, our DFT code's and VASP's mean charges of an element differed by 0.01 e in the median, and by about 0.3 e at most, in perchlorates, where our DFT code's match a calculation with all the electrons."}, "notes": ["Sites are numbered by element in the order of the structure's list, and are given only where an element's atoms differ by 0.05 e or more.", "A Bader charge is not an oxidation state: in a salt it's usually smaller, and in an alloy it also counts how the atoms share the space.", "Our own script averages the atoms' charges, and gives any maximum of the density on a bond between two like atoms of a non-metal or metalloid to those atoms.", "Electrons between the atoms, as in an electride, count as an atom's unless the density has a maximum there.", "The values leave out spin–orbit coupling.", "The remaining notes are on the crystal's structure and ground state.", "r²SCAN can give a metal moments that are too large, or that the real one lacks, and can choose the wrong order."], "values": {"mean_charges_e": {"Zr": 0.97, "Fe": -2.13, "Sb": -1.84}, "charges_of_unlike_sites_e": {"Zr1": 1.0, "Zr2": 0.94}, "mean_basin_volumes_Å3": {"Zr": 18.1, "Fe": 23.0, "Sb": 30.9}}, "structure": {"cell": {"a": 7.773, "c": 3.699}, "sites": [["Zr", "3f", 0.4038, 0, 0], ["Zr", "3g", 0.7606, 0, 0.5], ["Fe", "1a", 0, 0, 0], ["Sb", "2d", "1/3", "2/3", 0.5]], "relaxed_in": "r²SCAN", "starting_structure": "a calculated one from the Materials Project"}, "ground_state": {"method": "r²SCAN", "program": "our DFT code", "energy_above_hull_meV_per_atom": 0, "magnetic_order": "antiferromagnetic"}, "run_times": {"this_property": ["Our DFT code, r²SCAN single point with Bader charges (18 atoms, 312 k-points, spin-polarised): 2.2 min on 16 vCPUs (Intel Xeon)."]}}